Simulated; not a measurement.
{"formula": "FePdSb4", "space_group": "P2/m", "property": "altermagnetism and spin splitting", "method": {"name": "r²SCAN", "program": "dft", "known_error": "Its classing of a given order agreed with a second analysis for all 137 antiferromagnets in our tests, so it is as sure as the calculated order and structure."}, "notes": ["The values leave out spin–orbit coupling.", "The remaining notes are on the crystal's structure and ground state.", "r²SCAN puts the magnetic metals Cr, Fe and Co too low in energy beside many of their compounds, so one that has been made can seem unstable, most of all where that element is among its competing phases.", "r²SCAN can give a metal moments that are too large, or that the real one lacks, and can choose the wrong order."], "structure": {"cell": {"a": 5.642, "b": 3.571, "c": 6.568, "beta": 89.73}, "sites": [["Fe", "1a", 0, 0, 0], ["Pd", "1h", 0.5, 0.5, 0.5], ["Sb", "2m", 0.1854, 0, 0.6484], ["Sb", "2n", 0.294, 0.5, 0.1304]], "relaxed_in": "r²SCAN", "starting_structure": "a calculated one, made by putting other elements into a structure from the Materials Project or the Crystallography Open Database and relaxing it with the learned potential PET-OMat"}, "values": {"is_altermagnet": false, "largest_spin_moment_within_a_sphere_μB": 1.45}, "ground_state": {"method": "r²SCAN", "program": "dft", "energy_above_hull_meV_per_atom": 35, "magnetic_order": "antiferromagnetic"}, "notes_on_the_results": {"notes": ["In the calculated order, spins are parallel out to 5.64 Å, and opposed in all of the Fe–Fe pairs at 6.57 Å and in none at 6.68 Å. The real crystal's pattern can be another.", "It isn't an altermagnet, since a translation takes one spin's atoms to the other's, which makes the two spins' bands the same at every k-point. None of the orders that were searched is one."]}}